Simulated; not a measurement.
{"formula": "LaMn3Ge2", "space_group": "P6_3/mmc", "property": "magnetic ground state among collinear orders", "method": {"name": "r²SCAN", "program": "dft", "known_error": "On metals of V to Ni other than oxides and halides in our tests, it told rightly whether a magnet has a net moment or is an antiferromagnet in 82 of 96, made strong magnets' net moments 14% too large on average, and gave moments to 13 of 22 that have no magnetic order. Its competing phases and elements may have used any of our builds. Put on one zero, their energies agreed within 0.13 meV per atom in nine of ten, but about one magnetic run in fifty ended in another state."}, "notes": ["The moments are spins alone, and a site's is that within a sphere whose radius is about 0.4 of its atom's shortest bond.", "A label such as Mn1 counts that element's sites, in the structure's order.", "Moments that are too large can reverse the polarisation's sign, as they do in iron.", "In our tests r²SCAN made most magnetic metals' net moments too large, a few by over half. A weak moment can be several times too large, and even a large one may not be real.", "r²SCAN's large moments on Mn made several metals' volumes over 5% too large in our tests."], "caution": "Some of these results are doubtful; see the notes after them.", "structure": {"cell": {"a": 4.291, "c": 14.474}, "sites": [["La", "2b", 0, 0, 0.25], ["Mn", "2a", 0, 0, 0], ["Mn", "4f", "1/3", "2/3", 0.0716], ["Ge", "4f", "1/3", "2/3", 0.6127]], "relaxed_in": "r²SCAN", "starting_structure": "a calculated one from the Alexandria database"}, "values": {"magnetic_order": "ferrimagnetic", "kind_of_order_is_decided_in_this_method": true, "net_moment_μB_per_formula_unit": 3.14, "magnetisation_T": 0.32, "site_moments_μB": {"La": -0.08, "Mn1": -3.91, "Mn2": 3.6, "Ge": -0.08}, "spin_polarisation_at_fermi_level_percent": -50, "list_of_orders": [{"order": "the ground state's order (spins opposed in all of the Mn1–Mn2 pairs at 2.71 Å, none of the Mn2–Mn2 pairs at 4.94 Å and all of the Mn1–Mn2 pairs at 6.53 Å)", "energy_meV_per_magnetic_atom": -174}, {"order": "spins opposed in all of the Mn1–Mn2 pairs at 2.71 Å, all of the Mn2–Mn2 pairs at 4.94 Å and none of the Mn1–Mn2 pairs at 6.53 Å", "energy_meV_per_magnetic_atom": -149}, {"order": "spins opposed in 3/4 of the Mn1–Mn2 pairs at 2.71 Å, half of the Mn2–Mn2 pairs at 4.94 Å and 3/4 of the Mn1–Mn2 pairs at 6.53 Å", "energy_meV_per_magnetic_atom": -135}, {"order": "parallel spins", "energy_meV_per_magnetic_atom": 0}]}, "ground_state": {"method": "r²SCAN", "program": "dft", "energy_above_hull_meV_per_atom": 53}, "notes_on_the_results": {"notes": ["By their coarse meshes of k-points, the list's energies can be several meV off.", "The polarisation is averaged over about 0.1 eV, and is negative since it favours the minority spin.", "Spins are opposed in all of the Mn1–Mn2 pairs at 2.69 Å and in none of the Mn2–Mn2 pairs at 3.23 Å.", "This is the lowest state found from 18 collinear starts. The list's distances and energies, per Mn, are from rougher runs with fewer k-points, on the structure relaxed from parallel spins. With the two compared states relaxed and with the full k-points, this state lies 195 meV per Mn below parallel spins. The list leaves out further states, from −131 up."]}}